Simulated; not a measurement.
{"property": "binding of a point defect to a dislocation", "host": "BP", "host_structure": "zinc-blende", "dislocation": "30° Shockley partial", "burgers_vector": "1/6⟨112⟩, 1.85 Å long", "line": "⟨110⟩", "glide_plane": "{111}", "core": "P core", "form": "glide set, with its core atoms paired along the line", "defect": "Bi in place of P", "series": ["Substitutes for P, and its vacancy, at the 30° Shockley partial (P core) in BP, by defect", "Bi in place of P at the dislocations of BP, by dislocation"], "definition": "The defect's energy in the perfect crystal less that at its best place found at the core, each over the same cell without it, so that a positive value means attraction. The defect is defined by the atoms added and removed, and may take any shape. The main value has the Fermi level at the middle of each method's own gap, and on each side the charge that HSE06 makes stable there, among those found. The cores' own bands keep their filling.", "cell": "A periodic cell of 576 atoms, 12.8 Å long along the line, has two straight dislocations of opposite sign, joined by a ribbon of intrinsic stacking fault. Each lies 15 Å from the nearest other, and the cell was strained to cancel its mean stress, except along the line. The two cores are chemically unlike, and can carry opposite charges, which shifts each one's electrostatic potential. One dislocation takes the defect.", "method": "Plane-wave PAW DFT in our DFT code, at 0 K, with no vibrations or spin–orbit coupling. Every run has a cutoff of 330 eV (the middle of its fade, and below the program's default for many elements) and Gaussian smearing of 0.01 eV. r²SCAN relaxed the structures, at its own lattice. The values in HSE06 and a dielectric-dependent r²SCAN hybrid (11.4% exact exchange, which is 1/ε∞ in r²SCAN) are single points on those. Each supercell's energy follows our DFT code's search for lower electronic states, magnetic ones included. The reference is a perfect supercell of 576 atoms with the same length along the line. Forces are under 0.02 eV/Å, at the k-point (¼, ¼, ¼). Charged cells have Kumagai and Oba's correction, with r²SCAN's static permittivity (a mean of 8.8), and the two cells are aligned by the potential at the atoms farthest from the cores. A charge counts only where our own test finds its carriers bound to the defect, and not spread through the cell or along a core. A carrier that only a hybrid's own relaxation would trap is missed.", "search": "At the core the learned potential PET-MAD made 62 relaxations, from unlike sites and from random leaps. At each charge of the main search another learned potential relaxed 39 starts. DFT relaxed 21 structures: the lowest of those and some sites picked for their strain or bonding, and at other charges its own lowest and some with a bond opened. The perfect crystal was searched likewise, with 3 in DFT.", "known_errors": "This kind of calculation missed its small check against measurements. In Si, r²SCAN binds neutral O 44% and neutral B 90% more strongly than measured, and neutral Au 53% more weakly, though measurements average over sites. A weaker check of sites, mostly against images of nitride alloys, passed with 9 of 10: in eight cases in GaN, AlN and diamond (four from one experiment) r²SCAN puts the solute on the observed side of the core, as its size alone would, and in GaN it picks the dislocation that gathers more Al, but not the one that gathers more Mg. Binding energies in other hosts, and the charge levels, are unchecked. In 15 repeats, a cell with 1.8 times the atoms changed r²SCAN's binding by 0.025 eV (3%) on average, and by up to 0.08 eV (20%) for a charged dopant in GaAs. In 5, a longer line changed it by 0.016 eV (1%) on average. In 29 random cases, two searches from different seeds, one twice as wide and neither with exchanges of atoms, gave main values within 0.05 eV in 25. For a vacancy and an interstitial in SiC they differed by 0.6 and 0.7 eV (19 and 66%). In 6 cases the energy at some charge differed by over 0.1 eV, so the other charges and the levels are less sure. On 67 bindings in 14 semiconductors, r²SCAN in VASP differed by 0.024 eV (2%) on average, and at most by 0.18 eV (43%), for Cu in InP. That leaves out five in which VASP ended in another spin state, and those in which it gave no value. In 58 tests of r²SCAN, PBEsol and RPBE on small cells, these settings gave forces within 0.5% of those at 600 eV with the default cores.", "charge": {"at_the_core": 0, "in_the_perfect_crystal": 0}, "binding_energy_eV": {"r²SCAN": 0.76, "HSE06": 0.75, "dielectric-dependent r²SCAN hybrid": 0.76}, "by_charge": {"+2": {"r²SCAN at the core": "leaves holes in a band", "r²SCAN in the perfect crystal": "leaves holes in a band"}, "0": {"r²SCAN at the core": "4 B at 2.24–2.28 Å, 0.0 μB", "r²SCAN in the perfect crystal": "4 B at 2.22 Å, 0.0 μB", "binding_eV": {"r²SCAN": 0.76, "HSE06": 0.75}}, "−1": {"r²SCAN at the core": "4 B at 2.24–2.28 Å, 1.0 μB", "r²SCAN in the perfect crystal": "not calculated"}, "−2": {"r²SCAN at the core": "4 B at 2.24–2.28 Å, 0.0 μB", "r²SCAN in the perfect crystal": "leaves electrons in a band"}}, "charge_levels": {"about": "Transitions between the charges that count, in eV above the perfect crystal's valence edge, so with no shallow, hydrogen-like ones. HSE06 has only the charges that r²SCAN makes stable, or nearly so, in or near its gap, at the core or in the crystal. The core's are given only within the window in which the clean core stays neutral, as judged by the clean array's bands and by opening a bond to trap two carriers.", "r²SCAN": {"crystal's_gap": 1.42, "in_the_perfect_crystal": "none found", "window": [0.15, 1.15], "at_the_core": "none found", "binding_eV_with_the_Fermi_level_at_the_window's_ends": [0.76, 0.76]}, "HSE06": {"crystal's_gap": 1.96, "in_the_perfect_crystal": "none found", "window": [0.16, 1.68], "at_the_core": {"0/−2": 1.64}, "binding_eV_with_the_Fermi_level_at_the_window's_ends": [0.75]}}, "by_place": {"about": "r²SCAN's binding at each unlike place that it relaxed, with the charge 0 there and in the perfect crystal.", "columns": ["x from the core's middle (Å)", "y", "the clean site's volume (% over the crystal's)", "nearest atoms", "binding (eV)"], "rows": [[-1.5, 1.9, 6.7, "4 B at 2.24–2.28 Å", 0.76], [-1.5, 1.9, 5.8, "4 B at 2.24–2.28 Å", 0.75], [1.4, 1.9, 4.8, "4 B at 2.20–2.29 Å", 0.53], [-0.1, -0.8, 9.4, "3 B + 1 P at 2.18–2.66 Å", 0.36], [0.0, -0.8, 10.0, "3 B + 1 P at 2.18–2.65 Å", 0.33], [-8.9, 7.2, 0.0, "4 B at 2.22 Å", 0.0, "between the dislocations"], [0.9, -3.5, -5.1, "4 B at 2.17–2.24 Å", -0.62]]}, "structures_in_r²SCAN": {"about": "Of the main states. Atoms are given in Å from the guest, with z along the line, and at the core y normal to {111}. The crystal's nearest neighbours are 1.96 Å apart. A Löwdin charge depends on its basis, and suits only a comparison of the two places.", "clean_core": {"period_ang": 6.42, "in_6.42_ang_of_line": {"rings_of_3_4_5_or_7_atoms": {"5": 3}, "atoms_without_their_four_usual_neighbours": {"P bonded to 3 B and 1 P": 2}}, "shortest_and_longest_bonds_ang": {"B–P": [1.9, 2.08], "P–P": [2.35, 2.35]}, "least_and_greatest_bond_angle_deg": [92, 123]}, "at_the_core": {"ang_from_the_core's_middle": 2.4, "side": "away from the extra half-plane (stretched)", "clean_site's_Voronoi_volume_percent_over_the_crystal's": 6.7, "clean_site's_neighbours": {"B": 4}, "nearest_atoms": "4 B at 2.24–2.28 Å", "ang_off_its_site": 0.04, "host_atoms_that_moved_over_0.3_bonds": 0, "moment_added_to_the_cell_muB": 0.0, "atoms": ["Bi 0.00 0.00 0.00", "B -1.10 0.77 1.79", "B -1.11 0.77 -1.80", "B -0.26 -2.20 -0.41", "B 2.14 0.69 0.37", "P 2.95 -0.01 -1.20", "P -1.19 -2.68 1.25", "P -0.09 0.02 -3.25", "P -0.08 0.02 3.26", "P -0.97 2.69 -1.57", "P 1.93 2.65 0.29", "P -2.92 0.05 1.56", "P -0.97 2.70 1.71", "P 1.43 -2.87 -1.06", "P -2.94 0.06 -1.72", "B 1.86 0.62 -2.89", "B -0.34 -1.95 2.91"]}, "in_the_perfect_crystal": {"nearest_atoms": "4 B at 2.22 Å", "ang_off_its_site": 0.0, "host_atoms_that_moved_over_0.3_bonds": 0, "Lowdin_charge_e": 0.88, "moment_added_to_the_cell_muB": 0.0, "relaxation_volume_from_the_cell's_pressure_ang3": 13.9, "atoms": ["Bi 0.00 0.00 0.00", "B -1.05 0.74 1.81", "B -1.05 0.74 -1.81", "B 2.10 0.74 0.00", "B 0.00 -2.22 0.00", "P -0.01 0.01 -3.26", "P -0.01 0.01 3.26", "P 2.84 0.01 -1.62", "P 2.84 0.01 1.62", "P 0.94 -2.68 -1.62", "P 0.94 -2.68 1.62", "P 1.90 2.66 0.00", "P -1.88 -2.68 0.00", "P -0.95 2.66 -1.64", "P -0.95 2.66 1.64", "P -2.83 0.01 -1.64", "P -2.83 0.01 1.64"]}}, "run_times": ["r²SCAN relaxation of the host alone in the dipole's cell, with a search for lower electronic states, in our DFT code (576 atoms): 23 s on one H100.", "a search of a defect's sites and shapes, with the learned potential PET-MAD, 2 runs (576 atoms): 255 to 349 s each on 16 vCPUs (AMD EPYC 9755).", "r²SCAN relaxation of the defect in the dipole's cell, with a search for lower electronic states, in our DFT code, 21 runs (576 atoms): 19 to 37 s each on one H100.", "relaxations with a learned potential, and not DFT, 7 runs (576 atoms): 3 to 9 s each on one shared H100.", "r²SCAN relaxation of the host after the guest has left, in the dipole's cell, with a search for lower electronic states, in our DFT code (576 atoms): 22 s on one H100.", "HSE06 single point of the defect in the dipole's cell, with a search for lower electronic states, in our DFT code, 3 runs (576 atoms): 33 to 41 s each on one H100.", "HSE06 single point of the host alone in the dipole's cell, with a search for lower electronic states, in our DFT code (576 atoms): 33 s on one H100.", "r²SCAN relaxation of carriers that the clean core traps, in the dipole's cell, with a search for lower electronic states, in our DFT code, 2 runs (576 atoms): 20 to 26 s each on one H100.", "HSE06 single point of carriers that the clean core traps, in the dipole's cell, with a search for lower electronic states, in our DFT code (576 atoms): 36 s on one H100.", "dielectric-dependent r²SCAN hybrid single point of the defect in the dipole's cell, with a search for lower electronic states, in our DFT code (576 atoms): 41 s on one H100.", "dielectric-dependent r²SCAN hybrid single point of the host alone in the dipole's cell, with a search for lower electronic states, in our DFT code (576 atoms): 44 s on one H100.", "r²SCAN relaxation of the host alone in the perfect supercell, with a search for lower electronic states, in our DFT code (576 atoms): 20 s on one H100.", "r²SCAN relaxation of the defect in the perfect supercell, with a search for lower electronic states, in our DFT code, 3 runs (576 atoms): 19 to 22 s each on one H100.", "HSE06 single point of the defect in the perfect supercell, with a search for lower electronic states, in our DFT code (576 atoms): 34 s on one H100.", "HSE06 single point of the host alone in the perfect supercell, with a search for lower electronic states, in our DFT code (576 atoms): 32 s on one H100.", "dielectric-dependent r²SCAN hybrid single point of the defect in the perfect supercell, with a search for lower electronic states, in our DFT code (576 atoms): 41 s on one H100.", "dielectric-dependent r²SCAN hybrid single point of the host alone in the perfect supercell, with a search for lower electronic states, in our DFT code (576 atoms): 41 s on one H100."]}